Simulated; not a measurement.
{"formula": "La2NBr2F", "space_group": "Ibam", "property": "point defect", "of": {"defect": "Er on La's site"}, "method": {"name": "DD-RSH-CAM supercell at one k-point, with the atoms held where r²SCAN left them after a search in PBEsol, and corrected for its size, with the 4f electrons of Er held in the core, as many as Er³⁺ has", "program": "VASP 6.6.1, with our DFT code for the band gap and the permittivities, and pydefect 0.10.1 for the correction", "known_error": "This sort of defect wasn't checked systematically, but donors' levels deeper than 0.1 eV were 0.4 eV from measured ones on average, and anion vacancies' 0.2 eV; any level at which the 4f shell of Er gains or loses an electron is missing, and so is any charge that needs one."}, "notes": ["Charges from +2 to −2 were calculated, in a supercell of 60 atoms whose images lie 12.0 Å apart. There, at one mean-value k-point, away from Γ, VASP relaxed 15 defect structures with PBEsol, and then, with r²SCAN, the best at each charge that the defect held. A relaxation stops, often at its first step in the second functional, once it is predicted to gain under 4 meV more in the first or 8 meV in the second, and that gain is counted. One that runs out of steps may have up to 50 meV left. The size correction (after Kumagai and Oba) uses a static permittivity of 12.2 to 18.1 by axis.", "An electron that might trap itself beside it wasn't sought. Only the nearest neighbours are listed, so longer bonds may be left out.", "In our tests on seven alkali halides, DD-RSH-CAM's gap was within 0.45 eV of the measured one in five, and 0.8 and 1.3 eV too wide in the two fluorides. So this gap may be too wide, and levels may lie nearer one edge or both than is given.", "The remaining notes are on the crystal's structure and ground state.", "The gap of a halide in r²SCAN is typically 25 to 35% too narrow, by our tests."], "caution": "Some of these results are doubtful; see the notes after them.", "structure": {"cell": {"a": 6.016, "b": 14.862, "c": 5.983}, "sites": [["La", "8j", 0.2154, 0.0838, 0], ["N", "4a", 0, 0, 0.25], ["Br", "8j", 0.2323, 0.3193, 0], ["F", "4b", 0.5, 0, 0.25]], "relaxed_in": "r²SCAN", "starting_structure": "a calculated one, made by putting other elements into a structure from the Materials Project or the Crystallography Open Database and relaxing it with the learned potential PET-OMat"}, "values": {"host_band_gap_eV": 4.56, "stable_charges": null, "transition_levels": [{"charges": "+1/0", "above_valence_band_eV": null, "below_conduction_band_eV": null}]}, "ground_state": {"method": "r²SCAN", "program": "our DFT code", "energy_above_hull_meV_per_atom": 0, "magnetic_order": "none"}, "notes_on_the_results": {"notes": ["VASP then ran DD-RSH-CAM on two of the defect's structures and on the perfect cell, with the atoms held. Those are the states that were stable in r²SCAN or might become so, and the hybrid hasn't tested any other charge. The valence-band top is the perfect cell's highest level, moved by r²SCAN's step from its k-point to the true top, and the gap of 4.6 eV is DD-RSH-CAM's by our DFT code. DD-RSH-CAM's share of exact exchange falls from 100% at short range to 22% at long range, which is the inverse of the crystal's electronic permittivity, and is half way between at 0.4 Å.", "The study in r²SCAN has these doubts. A hole traps itself beside it by 0.54 eV, and in the perfect crystal by 0.53 eV, so the defect hardly binds it, and the energy and levels at a charge of +1 aren't counted. The hybrid ran only on its structures, so a level beside a charge of +1 isn't settled here either.", "As the Fermi level rises through the gap, the defect's charge seems to go from +1 to 0. (+1/0) isn't settled, and came out 0.96 eV above the valence-band top and 3.60 eV below the conduction-band bottom. No negative state was found to be stable in the gap.", "Counting from the valence-band top, the study from r²SCAN's energies, in HSE06's gap of 3.8 eV, has (+1/0) at 0.53 eV. That puts (+1/0) 3.23 eV below HSE06's conduction-band bottom. That study's energy at a charge of +1 isn't plain r²SCAN's, whose self-interaction tends to spread a carrier. The trapped hole's energy is taken from its orbital, as calculated in the same structure without that carrier. Not all of that study's levels are settled.", "At a charge of 0, it has 2 N at 2.17 Å, 2 F at 2.39 Å and 3 Br at 3.16 to 3.37 Å, where La had 2 N at 2.34 Å, 2 F at 2.59 Å and 3 Br at 3.24 to 3.34 Å, and lies 0.3 Å off the site. At a charge of +1, with one unpaired electron and 83% of the atoms' spin on two N, it has 2 N at 2.17 Å, 2 F at 2.39 Å and 3 Br at 3.18 to 3.37 Å, where La had 2 N at 2.34 Å, 2 F at 2.59 Å and 3 Br at 3.24 to 3.34 Å, and lies 0.3 Å off the site.", "With self-interaction taken out, the study in r²SCAN traps a hole 0.53 eV from the valence-band top, at a charge of +1. Methods can differ by half an eV or more on such a carrier, even on one structure.", "The 4f electrons of Er are held in the core, so any band edge, level or trapping that they would bring is left out. Much of the conduction-band bottom lies on La, whose 4f levels r²SCAN misplaces, so the defect's levels are less sure than usual."]}, "run_times": {"this_property": ["Our DFT code, r²SCAN DFPT permittivity and Born charges with their ground state (12 atoms, 32 k-points, further k-points of its own for the field's response): 28 s on 16 vCPUs (Intel Xeon).", "Our DFT code, RPA@r²SCAN dielectric matrix at one q-point with its ground state (12 atoms, 4 k-points, 1,116 empty bands, 150 eV screening cutoff): 41 s on 16 vCPUs (Intel Xeon).", "Our DFT code, DD-RSH-CAM single point (12 atoms, 32 k-points): 54 s on 16 vCPUs (Intel Xeon).", "Our DFT code, DD-RSH-CAM's screened stand-in single point with band energies (12 atoms, 32 k-points, bands at 1 k-point): 2.2 min on 16 vCPUs (Intel Xeon).", "Our DFT code, r²SCAN single point (12 atoms, 32 k-points): 9 s on 4 vCPUs (Intel Xeon).", "Our DFT code, HSE06 single point with band energies (12 atoms, 32 k-points, bands at 1 k-point): 82 s on 16 vCPUs (Intel Xeon).", "Our DFT code, r²SCAN single point with band energies (12 atoms, 64 k-points, bands at 4 k-points): 17 s on 4 vCPUs (Intel Xeon).", "Our DFT code, r²SCAN DFPT Γ-point phonons, permittivity and Born charges with their ground state (12 atoms, 32 k-points, further k-points of its own for the field's response): 37 s on 16 vCPUs (Intel Xeon).", "pydefect, finite-size charge corrections, 19 runs: 2 to 4 s each on 4 vCPUs, summing to 54 s.", "Its runs, timed or not, include those on the perfect crystal, and the semilocal search for the defect's structures."]}}